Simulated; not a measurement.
{"reaction": "[TaO(OH)₄(H₂O)]⁻ + C₆H₅NO₂ ⇌ [TaO(C₆H₄NO₂)(OH)₃]⁻ + 2 H₂O", "what": "Exchange of hydroxide, oxide or water for C₆H₅NO₂, to give Ta(V) with 1 × picolinate, at a net charge of −1", "ligand": {"name": "picolinate", "as_a_neutral_molecule": "C₆H₅NO₂", "SMILES_without_its_movable_protons,_and_with_its_donors_numbered": "[n:1]1ccccc1C([O-:2])=[O:3]"}, "about": "An equilibrium in water at 25 °C and infinite dilution, of the sort that decides what wet etches, cleans and polishes dissolve and keep in solution. A complex here has one central atom, and is given in its lowest form found, with whatever number of bound waters that has. Ions and ligands are crossed to fill series, so many of these species would really precipitate, polymerise or react further, or form too slowly to be seen, and none of that is considered.", "series": ["Exchange of hydroxide, oxide or water for C₆H₅NO₂, to give M(V) with 1 × picolinate, at a net charge of −1", "Exchange of hydroxide, oxide or water for L, with a charge of 0, to give Ta(V) with 1 × L, at a net charge of −1", "Exchange of hydroxide, oxide or water for C₆H₅NO₂, to give Ta(V) with n × picolinate, at a net charge of −1", "Exchange of hydroxide, oxide or water for C₆H₅NO₂, to give Ta(V) with 1 × picolinate, at a net charge of q"], "method": {"solvent": "There are two models of the water, both inside a continuum. The fuller one gives each solute 12 explicit outer waters, beyond any that are bound to its centre. The other has no outer waters. The continuum has no hydrogen bonds, and hydrates small or highly charged ions too weakly, so without outer waters a reaction that neutralises charge is often too favourable by many powers of ten.", "structures": "The learned potential OrbMol-v2, with a cheap continuum and corrections from DFT, searched the number of bound waters, the donors, the protons' places, the shape and the conformation. The lowest forms were then relaxed in B3LYP-D4 by PySCF, in C-PCM water with SMD's radii, with def2-SVP on H to F, def2-TZVP on heavier atoms (less the main groups' f functions), and diffuse functions on N, chalcogens and halogens. They were ranked by their free energy in ωB97M-V, the main method, less 8 kJ/mol for each bound water, which is our estimate of its gain from outer waters. The lowest was given outer waters, as were any close second and any likely form with one or two more bound waters, which may last only among outer ones. The lowest of those was then taken, by that method and the potential's vibrations, or by DFT's own where those were in doubt. It's used in every method. The model with no outer waters uses the form from which that cluster was begun, which needn't be its own lowest. Except under its clusters, a species is described below as it is with no outer waters.", "outer_waters": "The learned potential searched about 250 arrangements of the outer waters on that form, and B3LYP-D4 relaxed the whole of the likeliest cluster in which the solute keeps its protons and ligands. Its vibrations are from one-sided differences of DFT's forces, less the potential's estimate of their anharmonic error. A solute X has the chemical potential of X(H₂O)₁₂, less that of (H₂O)₁₂ at a twelfth of the liquid's concentration. One minimum so stands for the liquid's many arrangements. Bound waters may come off as it relaxes, which leaves more than 12 outer ones, and those further ones are subtracted at water's own chemical potential. The solute's conformation isn't searched again among the waters, so it may keep an inner hydrogen bond that they would really open. A free ligand, or an ion with only water's ligands, usually has the mean of two or three independent searches. Any CCSD(T) value with outer waters is ωB97M-V's, plus what CCSD(T) changes in the reaction without them, in which each proton is for this counted as H₃O⁺ less H₂O. There is none if a species has another form among the waters.", "free_energies": "All methods share the terms for nuclear motion: a rigid rotor with B3LYP-D4's unscaled harmonic vibrations, from differences of its forces, with Grimme's free-rotor entropy for modes under about 100 cm⁻¹. Small imaginary wavenumbers, which waters' nearly free turns often give, count as real. The terms include the spin's multiplicity and the symmetry number, which for a complex and its clusters is that of its donors on the nearest ideal polyhedron, halved if it's chiral and its ligand isn't. A linear complex has the whole molecule's, if that is larger. Other forms, conformers and orbital degeneracy aren't counted. Solutes are at 1 mol/L, and water is the pure liquid.", "stand_ins": "So it searched again, with a closed-shell element standing in for the centre, for the forms and outer waters of [TaO(OH)₄(H₂O)]⁻, and for the forms and outer waters of [TaO(C₆H₄NO₂)(OH)₃]⁻. DFT relaxed both results with the real element, and the second was taken if it was clearly lower or a new form.", "energies": "Final energies are single points by PySCF, in the def2-TZVPD basis with density fitting, in SMD's continuum of water at 25 °C, with SMD18's radii for Br and I and at least 2 Å for each metal. Elements past Kr have def2's scalar-relativistic core potentials, and there is no other relativity, no spin–orbit coupling and no counterpoise correction. The second continuum is C-PCM, with 1.2 times the van der Waals radii (1.32 Å for H, and at least 2.4 Å for metals) and no surface tensions. The values in a vacuum are on the same structures. There most ions with two or more negative charges don't bind their last electrons, which only the basis holds in. CCSD(T) is a composite estimate of its basis limit in a vacuum, with ωB97M-V's solvation energy added: Hartree–Fock in quadruple zeta, MP2's correlation extrapolated from triple and quadruple zeta (both by PySCF), and Psi4's DLPNO-CCSD(T) less its local MP2 in triple zeta, with its normal cut-offs, but for a tight one on pairs and looser ones on triples. The bases are jun-cc-pV(n+d)Z for H, B to F and Al to Cl, cc-pwCVnZ for the d block, and aug-cc-pwCVnZ less its highest diffuse shell for the heavier p block, with core potentials from Cu on. The d block's outer cores and the heavier p block's d shells are correlated, and other cores are frozen. On 14 small reactions of ours, the local approximation was 0.014 eV (0.6% of their mean size) from canonical CCSD(T) on average, and at most 0.04 eV (3%), and bound every complex a little too weakly. The local approximation can err more for a metal's oxo ions than for other species. On seven such reactions it was within 0.04 eV of canonical CCSD(T) for four, and off by 1.0, 2.2 and 2.3 powers of ten for the rest, the last being for HMnO₄'s pKa with no outer waters, which it puts at −2.0 against the canonical −4.3 (about 50% off).", "water": "With outer waters, a water molecule's chemical potential is the step from (H₂O)₁₂ to (H₂O)₁₃, by the means of about 16 searches of each. Without them, it's that of one molecule in the continuum, at 55.34 mol/L.", "properties": "Charges, spins and Wiberg's bond orders are of ωB97M-V's orbitals in SMD, in intrinsic atomic orbitals that are built on the free atoms' Hartree–Fock orbitals. The frontier levels are that calculation's too, where the lowest empty one is often a diffuse state, and the dipole is about the centre of mass.", "tests": "Of 464 species that were searched again with twice the starts, 13 came out over 14 kJ/mol lower with outer waters, which is 2.5 powers of ten in a constant, and 13 as much higher. The largest fall was 25 kJ/mol. Of 925 searches of outer waters on ions that had several, 1 ended over 25 kJ/mol above their middle one, or the lower of two. Such a stray is left out, but wouldn't be noticed in a complex with a ligand, which nearly always has only one. In 189 reactions with no outer waters, ωB97M-V/def2-QZVPPD was 2.9 kJ/mol from the main method on average (4.2% of their free energies' mean size). In 189 reactions with no outer waters, ωB97M-V by Psi4 was 0.9 kJ/mol from the main method on average (1.3% of their free energies' mean size).", "runs": "The runs below include those on rival forms, whose warnings needn't apply to the forms that are used."}, "results": [{"model": "with 12 outer waters", "equation": "[TaO(OH)₄(H₂O)]⁻ + C₆H₅NO₂ ⇌ [TaO(C₆H₄NO₂)(OH)₃]⁻ + 2 H₂O", "known_error": "We found too few measured constants of this sort to check it. As a rough guide, this is the check of our binding constants. Against 553 binding constants that were measured, or follow from measured constants, ωB97M-V's values with 12 outer waters were 2.5 powers of ten off on average (50% of their mean size), with a mean error of +1.8.", "scatter": "Independent searches of one solute's outer waters scatter by about 6 kJ/mol, which here is a standard deviation of about 1.4 in the value.", "log₁₀ K of exchange": {"ωB97M-V": 6.0, "PBE0-D3(BJ)": 6.9, "r²SCAN-D4": 4.9, "CCSD(T)": 7.5}, "agreement": "The 4 methods agree in sign, and span 2.6, or 43% of ωB97M-V's value. They share the structures and the model of the water, whose errors aren't in that spread."}, {"model": "with no outer waters", "equation": "[TaO(OH)₄(H₂O)]⁻ + C₆H₅NO₂ ⇌ [TaO(C₆H₄NO₂)(OH)₃]⁻ + 2 H₂O", "known_error": "We found too few measured constants of this sort to check it. As a rough guide, this is the check of our binding constants. Against 553 binding constants that were measured, or follow from measured constants, ωB97M-V's values with no outer waters were 9.3 powers of ten off on average (185% of their mean size), with a mean error of +9.3.", "log₁₀ K of exchange": {"ωB97M-V": 8.8, "PBE0-D3(BJ)": 8.9, "r²SCAN-D4": 7.7, "LC-ωPBE-D3(BJ)": 9.4, "CCSD(T)": 10.3}, "agreement": "The 5 methods agree in sign, and span 2.6, or 30% of ωB97M-V's value. They share the structures and the model of the water, whose errors aren't in that spread.", "in_another_continuum": {"ωB97M-V in C-PCM": 11.8}}], "free_energy's_parts_kJ_per_mol": {"ωB97M-V energy in a vacuum": -152.2, "ωB97M-V SMD solvation": 109.8, "B3LYP-D4 nuclear motion, with spin and symmetry": -7.7, "total with no outer waters": -50.1, "ωB97M-V change to the model with outer waters": 16.1, "total with 12 outer waters": -34.0}, "species": [{"species": "[TaO(OH)₄(H₂O)]⁻", "spin": "singlet", "coordination_number": 6, "shape": "distorted octahedral", "opposite_each_other": ["H₂O and O", "OH and OH", "OH and OH"], "bonds_to_the_centre": [{"donor": "O", "B3LYP-D4_lengths_Å": [1.787], "ωB97M-V_bond_orders": [1.6]}, {"donor": "OH", "B3LYP-D4_lengths_Å": [1.994, 2.007, 2.034, 2.035], "ωB97M-V_bond_orders": [0.76, 0.73, 0.65, 0.65]}, {"donor": "H₂O", "B3LYP-D4_lengths_Å": [2.523], "ωB97M-V_bond_orders": [0.16]}], "ωB97M-V_charges_e": {"Ta": 1.88, "H₂O": 0.1, "OH, on average": -0.53, "O": -0.88}, "most_positive_proton": {"on": "O", "ωB97M-V_charge_e": 0.424, "B3LYP-D4_bond_length_Å": 0.97}, "ωB97M-V_levels_eV": {"highest filled": -10.027, "lowest empty": 0.773}, "ωB97M-V_dipole_D": 13.28, "ωB97M-V_SMD_solvation_energy_kJ_per_mol": -378.6, "CCSD_T1_diagnostic": 0.0188, "B3LYP-D4_zero_point_energy_kJ_per_mol": 201.5, "symmetry_number": 4, "searched": {"relaxations by the learned potential": 528, "constitutions ranked by DFT": 20, "forms that DFT began to relax": 14}, "other_forms": [{"form": "[Ta(OH)₆]⁻", "spin": "singlet", "shape": "octahedral", "donors": {"OH": 6}, "free_energy_above_it_with_no_outer_waters_kJ_per_mol": {"ωB97M-V": -2.2, "PBE0-D3(BJ)": 0.2, "r²SCAN-D4": -2.7, "LC-ωPBE-D3(BJ)": -3.8}}, {"form": "[TaO(OH)₄]⁻", "spin": "singlet", "shape": "trigonal bipyramidal", "donors": {"OH": 4, "O": 1}, "free_energy_above_it_with_no_outer_waters_kJ_per_mol": {"ωB97M-V": -0.4, "PBE0-D3(BJ)": -6.9, "r²SCAN-D4": -1.3, "LC-ωPBE-D3(BJ)": -3.8}}], "forms_compared_with_outer_waters": {"about": "Each is from its own search, and as DFT left it. Their free energies are by ωB97M-V and the learned potential's vibrations, and are unsure by about 10 kJ/mol. ", "forms": [{"form": "[TaO(OH)₄(H₂O)]⁻", "spin": "singlet", "shape": "octahedral", "donors": {"H₂O": 1, "OH": 4, "O": 1}, "free_energy_kJ_per_mol": 0}, {"form": "[Ta(OH)₆]⁻", "spin": "singlet", "shape": "octahedral", "donors": {"OH": 6}, "free_energy_kJ_per_mol": 18}]}, "its_clusters_with_outer_waters": [{"hydrogen_bonds_given_to_the_outer_waters": 6, "hydrogen_bonds_taken_from_them": 7, "ωB97M-V_charge_on_them_e": -0.27, "B3LYP-D4_bonds_to_the_centre_Å": {"O": [1.789], "OH": [1.971, 2.011, 2.039, 2.081], "H₂O": [2.426]}, "ωB97M-V_chemical_potential_less_that_with_no_outer_waters_kJ_per_mol": -10.8}, {"hydrogen_bonds_given_to_the_outer_waters": 4, "hydrogen_bonds_taken_from_them": 7, "ωB97M-V_charge_on_them_e": -0.29, "B3LYP-D4_bonds_to_the_centre_Å": {"O": [1.802], "OH": [1.969, 2.004, 2.025, 2.089], "H₂O": [2.365]}, "ωB97M-V_chemical_potential_less_that_with_no_outer_waters_kJ_per_mol": -11.0}]}, {"species": "C₆H₅NO₂", "spin": "singlet", "the_ligands'_movable_protons_are_on": {"ring N": 1}, "most_positive_proton": {"on": "N", "ωB97M-V_charge_e": 0.381, "B3LYP-D4_bond_length_Å": 1.028}, "ωB97M-V_most_negative_donor's_charge_e": -0.73, "ωB97M-V_levels_eV": {"highest filled": -10.221, "lowest empty": -0.222}, "ωB97M-V_dipole_D": 16.2, "ωB97M-V_SMD_solvation_energy_kJ_per_mol": -129.1, "CCSD_T1_diagnostic": 0.0158, "B3LYP-D4_zero_point_energy_kJ_per_mol": 273.9, "symmetry_number": 1, "searched": {"relaxations by the learned potential": 352, "constitutions ranked by DFT": 4, "forms that DFT began to relax": 4}, "its_clusters_with_outer_waters": [{"hydrogen_bonds_given_to_the_outer_waters": 1, "hydrogen_bonds_taken_from_them": 3, "ωB97M-V_charge_on_them_e": -0.12, "ωB97M-V_chemical_potential_less_that_with_no_outer_waters_kJ_per_mol": 2.3}, {"hydrogen_bonds_given_to_the_outer_waters": 1, "hydrogen_bonds_taken_from_them": 4, "ωB97M-V_charge_on_them_e": -0.17, "ωB97M-V_chemical_potential_less_that_with_no_outer_waters_kJ_per_mol": 5.0}, {"hydrogen_bonds_given_to_the_outer_waters": 1, "hydrogen_bonds_taken_from_them": 3, "ωB97M-V_charge_on_them_e": -0.11, "ωB97M-V_chemical_potential_less_that_with_no_outer_waters_kJ_per_mol": -0.5}]}, {"species": "[TaO(C₆H₄NO₂)(OH)₃]⁻", "spin": "singlet", "coordination_number": 6, "shape": "distorted octahedral", "opposite_each_other": ["O and ring N of C₆H₄NO₂", "OH and OH", "OH and carboxyl O of C₆H₄NO₂"], "bonds_to_the_centre": [{"donor": "carboxyl O of C₆H₄NO₂", "B3LYP-D4_lengths_Å": [2.152], "ωB97M-V_bond_orders": [0.42]}, {"donor": "ring N of C₆H₄NO₂", "B3LYP-D4_lengths_Å": [2.455], "ωB97M-V_bond_orders": [0.22]}, {"donor": "O", "B3LYP-D4_lengths_Å": [1.787], "ωB97M-V_bond_orders": [1.62]}, {"donor": "OH", "B3LYP-D4_lengths_Å": [1.988, 1.99, 1.993], "ωB97M-V_bond_orders": [0.78, 0.74, 0.76]}], "ωB97M-V_charges_e": {"Ta": 1.86, "C₆H₄NO₂": -0.55, "OH, on average": -0.49, "O": -0.86}, "most_positive_proton": {"on": "O", "ωB97M-V_charge_e": 0.398, "B3LYP-D4_bond_length_Å": 0.968}, "ωB97M-V_levels_eV": {"highest filled": -9.986, "lowest empty": 0.185}, "ωB97M-V_dipole_D": 19.27, "ωB97M-V_SMD_solvation_energy_kJ_per_mol": -336.3, "CCSD_T1_diagnostic": 0.0181, "B3LYP-D4_zero_point_energy_kJ_per_mol": 352.5, "symmetry_number": 1, "searched": {"relaxations by the learned potential": 440, "constitutions ranked by DFT": 49, "forms that DFT began to relax": 18}, "other_forms": [{"form": "[Ta(C₆H₄NO₂)(OH)₅]⁻", "spin": "singlet", "shape": "pentagonal bipyramidal", "donors": {"ring N of C₆H₄NO₂": 1, "carboxyl O of C₆H₄NO₂": 1, "OH": 5}, "free_energy_above_it_with_no_outer_waters_kJ_per_mol": {"ωB97M-V": 24.9, "PBE0-D3(BJ)": 30.4, "r²SCAN-D4": 20.7, "LC-ωPBE-D3(BJ)": 30.0}}], "B3LYP-D4_harmonic_wavenumbers_cm⁻¹": "58 60 91 121 128 136 188 196 201 218 229 244 258 270 284 327 344 431 433 457 511 516 540 563 590 636 644 658 711 719 776 846 850 872 935 1010 1041 1049 1064 1107 1150 1195 1297 1334 1384 1469 1504 1629 1649 1670 3205 3210 3223 3231 3818 3829 3830", "B3LYP-D4_atoms_Å": "Ta 0.000 0.000 0.000; N 1.613 1.494 1.091; C 2.376 2.417 0.495; C 3.256 3.227 1.217; C 3.337 3.066 2.601; C 2.538 2.100 3.219; C 1.689 1.334 2.424; C 0.787 0.263 2.992; O 0.777 0.020 4.202; O 0.056 -0.350 2.122; H 2.278 2.509 -0.589; H 3.862 3.969 0.695; H 4.014 3.684 3.194; H 2.568 1.938 4.297; O 1.627 -1.135 -0.135; O -1.198 1.540 0.405; O -1.250 -1.233 -0.335; O 0.465 0.795 -1.764; H -0.848 2.408 0.653; H 2.515 -0.787 0.023; H -0.093 1.518 -2.087", "its_clusters_with_outer_waters": [{"hydrogen_bonds_given_to_the_outer_waters": 3, "hydrogen_bonds_taken_from_them": 6, "ωB97M-V_charge_on_them_e": -0.26, "B3LYP-D4_bonds_to_the_centre_Å": {"carboxyl O of C₆H₄NO₂": [2.107], "ring N of C₆H₄NO₂": [2.431], "O": [1.807], "OH": [1.97, 1.98, 2.031]}, "ωB97M-V_chemical_potential_less_that_with_no_outer_waters_kJ_per_mol": -10.6}], "the_first_cluster's_B3LYP-D4_atoms_Å": "Ta 0.000 0.000 0.000; N 1.829 1.473 0.628; C 2.752 2.000 -0.182; C 3.779 2.815 0.303; C 3.835 3.086 1.671; C 2.860 2.541 2.511; C 1.873 1.739 1.945; C 0.771 1.106 2.757; O 0.696 1.269 3.974; O -0.068 0.394 2.069; H 2.670 1.757 -1.242; H 4.517 3.224 -0.388; H 4.625 3.718 2.080; H 2.858 2.730 3.585; O 1.390 -1.365 0.296; O -0.889 1.814 -0.207; O -1.450 -1.078 -0.050; O 0.578 0.212 -1.882; H -0.489 2.397 -0.884; H 2.356 -1.183 0.236; H 0.469 1.096 -2.297; O -3.403 1.976 -1.313; H -3.630 1.026 -1.453; H -2.533 1.927 -0.845; O -1.185 -3.170 -1.891; H -1.295 -2.479 -1.197; H -0.208 -3.286 -1.946; O 0.853 5.255 0.767; H 1.596 4.671 0.558; H 0.171 4.657 1.157; O -2.489 -1.782 -3.827; H -3.034 -2.395 -4.342; H -1.954 -2.358 -3.220; O 4.079 -1.071 -0.313; H 3.784 -0.967 -1.249; H 4.499 -0.228 -0.085; O -1.083 3.575 1.818; H -1.958 3.985 1.746; H -1.065 2.882 1.104; O 0.092 2.830 -2.624; H -0.772 2.962 -3.094; H 0.701 3.502 -2.962; O -2.427 3.002 -3.633; H -2.573 2.357 -4.341; H -2.854 2.604 -2.827; O 1.589 -3.316 -1.680; H 1.488 -2.737 -0.889; H 2.053 -2.724 -2.304; O -3.707 -0.763 -1.533; H -3.387 -1.073 -2.413; H -2.919 -0.891 -0.942; O 2.822 -0.983 -2.758; H 3.121 -0.582 -3.587; H 1.996 -0.491 -2.495; O -5.702 -2.442 -0.660; H -6.527 -1.943 -0.753; H -4.998 -1.824 -0.979"}], "run_times": ["a search by a learned potential (OrbMol-v2, with a cheap continuum), with single points by B3LYP-D4 in C-PCM water in PySCF, 3 runs (3 to 14 atoms): 18 to 163 s each on 8 vCPUs (AMD EPYC).", "relaxation of the likeliest forms by B3LYP-D4 in C-PCM water, in PySCF, 5 runs (13 to 24 atoms): 68 to 800 s each on 8 vCPUs (AMD EPYC, Intel Xeon).", "a search by a learned potential (OrbMol-v2, with a cheap continuum), with single points and forces by B3LYP-D4 in C-PCM water in PySCF, 2 runs (14 to 16 atoms): 181 to 185 s each on 8 vCPUs (AMD EPYC, Intel Xeon).", "a search by a learned potential (OrbMol-v2, with a cheap continuum and a closed-shell stand-in for the centre), with single points by B3LYP-D4 in C-PCM water in PySCF (13 atoms): 87 s on 8 vCPUs (AMD EPYC).", "a search by a learned potential (OrbMol-v2, with a cheap continuum and a closed-shell stand-in for the centre), with single points and forces by B3LYP-D4 in C-PCM water in PySCF (16 atoms): 122 s on 8 vCPUs (AMD EPYC).", "relaxation of the likeliest forms by B3LYP-D4 in C-PCM water, in PySCF, 4 runs (3 to 14 atoms): 17 to 112 s each on 4 vCPUs (AMD EPYC).", "vibrations by B3LYP-D4 in C-PCM water, in PySCF, 3 runs (3 to 14 atoms): 5 to 304 s each on 4 vCPUs (AMD EPYC, Intel Xeon).", "def2-TZVPD single points in PySCF, in four functionals in SMD water, and in ωB97M-V also in C-PCM and a vacuum, 12 runs (3 to 21 atoms): 11 to 1,103 s each on 4 vCPUs (AMD EPYC, Intel Xeon).", "vibrations by B3LYP-D4 in C-PCM water, in PySCF, 4 runs (13 to 24 atoms): 173 to 1,060 s each on 16 vCPUs (AMD EPYC, Intel Xeon).", "a search for forms with more bound waters by a learned potential (OrbMol-v2, with a cheap continuum), with single points by B3LYP-D4 in C-PCM water in PySCF, 2 runs (16 to 24 atoms): 44 to 96 s each on 8 vCPUs (AMD EPYC).", "a search of outer waters by a learned potential (OrbMol-v2, with a cheap continuum), 8 runs (49 to 57 atoms): 617 to 1,127 s each on 32 vCPUs (AMD EPYC, Intel Xeon).", "relaxation with outer waters by B3LYP-D4 in C-PCM water, in PySCF, 13 runs (49 to 57 atoms): 492 to 1,915 s each on 16 vCPUs (AMD EPYC, Intel Xeon).", "a search of outer waters by a learned potential (OrbMol-v2, with a cheap continuum), with a closed-shell stand-in for the centre, 5 runs (49 to 57 atoms): 1,105 to 1,349 s each on 32 vCPUs (AMD EPYC).", "def2-TZVPD single points in PySCF, in three functionals in SMD water, 7 runs (49 to 50 atoms): 861 to 1,106 s each on 16 vCPUs (AMD EPYC, Intel Xeon).", "vibrations with outer waters by B3LYP-D4 in C-PCM water, in PySCF, 13 runs (49 to 57 atoms): 1,155 to 2,949 s each on 32 vCPUs (AMD EPYC).", "a search by a learned potential (OrbMol-v2, with a cheap continuum), with single points and forces by B3LYP-D4 in C-PCM water in PySCF (27 atoms): 875 s on 16 vCPUs (AMD EPYC).", "a search by a learned potential (OrbMol-v2, with a cheap continuum and a closed-shell stand-in for the centre), with single points and forces by B3LYP-D4 in C-PCM water in PySCF (27 atoms): 1,092 s on 16 vCPUs (AMD EPYC).", "def2-TZVPD single points in PySCF, in four functionals in SMD water, and in ωB97M-V also in C-PCM and a vacuum (24 atoms): 777 s on 8 vCPUs (Intel Xeon).", "def2-TZVPD single points in PySCF, in three functionals in SMD water (57 atoms): 1,241 s on 32 vCPUs (AMD EPYC)."]}